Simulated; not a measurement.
{"formula": "KMnUS3", "space_group": "Cmcm", "property": "magnetic ground state among collinear orders", "method": {"name": "r²SCAN", "program": "dft", "known_error": "On compounds of Ce, Yb and the actinides in our tests, it told rightly whether a magnet has a net moment or is an antiferromagnet in 29 of 41, and gave moments to 30 of 43 that have no magnetic order. Its competing phases and elements may have used any of our builds. Put on one zero, their energies agreed within 0.13 meV per atom in nine of ten, but about one magnetic run in fifty ended in another state."}, "notes": ["The moments are spins alone, and a site's is that within a sphere whose radius is about 0.4 of its atom's shortest bond.", "A label such as S1 counts that element's sites, in the structure's order.", "The values with spin–orbit coupling rest on a further run, with no atom moved and the spins started along c. All the others leave it out. A small change in an actinide's spin doesn't show that the coupling matters little.", "A partly filled 5f shell has several states in r²SCAN, and a calculation can end in one that is up to 0.1 eV per atom above the lowest, with another gap and another ranking of the magnetic orders.", "The moments on uranium are the spins alone, without the orbital moment, which opposes the spin and is usually as large or larger. The real moments on uranium, and their order, may be quite different, or they may vanish.", "The fillings of the 5f orbitals in these states weren't compared, so some of the difference between them may not be a coupling of the spins.", "Without a U, r²SCAN can turn an insulating sulfide or selenide with moments into a metal, as r²SCAN did GaV₄S₈ in our tests, though most such metals had no gap in HSE06 either.", "r²SCAN can give a metal moments that are too large, or that the real one lacks, and can choose the wrong order."], "caution": "Some of these results are doubtful; see the notes after them.", "structure": {"cell": {"a": 4.032, "b": 14.132, "c": 10.712}, "sites": [["K", "4c", 0, 0.2601, 0.25], ["Mn", "4c", 0, 0.5372, 0.25], ["U", "4a", 0, 0, 0], ["S", "4c", 0, 0.9407, 0.25], ["S", "8f", 0, 0.3734, 0.5654]], "relaxed_in": "r²SCAN", "starting_structure": "a calculated one from the Alexandria database"}, "values": {"magnetic_order": "ferrimagnetic", "kind_of_order_is_decided_in_this_method": false, "net_moment_μB_per_formula_unit": 2.0, "magnetisation_T": 0.15, "site_moments_μB": {"Mn": 3.85, "U": -2.26, "S1": 0.07, "S2": 0.06}, "spin_polarisation_at_fermi_level_percent": -100, "whole_band_gap_of_the_insulating_spin_eV": 2.46, "with_spin_orbit": {"sizes_of_spin_moments_μB": {"Mn": 3.84, "U": 2.12}, "net_spin_moment_μB_per_formula_unit": 2.1}, "without_it_on_the_same_k_points": {"sizes_of_spin_moments_μB": {"Mn": 3.85, "U": 2.26}, "net_spin_moment_μB_per_formula_unit": 2.0}, "list_of_orders": [{"order": "the ground state's order (spins opposed in all of the Mn–U pairs at 3.46 Å, none of the U–U pairs at 5.49 Å, none of the Mn–Mn pairs at 5.58 Å and all of the Mn–U pairs at 7.06 Å)", "energy_meV_per_magnetic_atom": -118}, {"order": "spins opposed in all of the Mn–U pairs at 3.46 Å, none of the U–U pairs at 5.49 Å, none of the Mn–Mn pairs at 5.58 Å and none of the Mn–U pairs at 7.06 Å", "energy_meV_per_magnetic_atom": -118}, {"order": "spins opposed in half of the Mn–U pairs at 3.46 Å, all of the U–U pairs at 5.49 Å, none of the Mn–Mn pairs at 5.58 Å and half of the Mn–U pairs at 7.06 Å", "energy_meV_per_magnetic_atom": -68}, {"order": "parallel spins", "energy_meV_per_magnetic_atom": 0}]}, "ground_state": {"method": "r²SCAN", "program": "dft", "energy_above_hull_meV_per_atom": 13}, "notes_on_the_results": {"notes": ["By their coarse meshes of k-points, the list's energies can be several meV off.", "The polarisation is averaged over about 0.1 eV, and is negative since it favours the minority spin.", "The magnetic order is undecided, since the lowest states are too close to rank with confidence. One of them has opposed spins and no net moment, and the values are for another. Spins are opposed in all of the Mn–U pairs at 3.39 Å and in none of the Mn–Mn pairs at 4.03 Å. The pairs that S bridges at over 140° are U–S–U at 5.36 Å (145°), all parallel.", "This is the lowest state found from 11 collinear starts. The list's distances and energies, per Mn or U atom, are from rougher runs with fewer k-points, on the structure relaxed from parallel spins. With the two compared states relaxed and with the full k-points, this state lies 134 meV per Mn or U atom below parallel spins. The list leaves out further states, from −67 up.", "It is a half-metal, with its gap in the majority spin. r²SCAN puts the filled 5f levels of uranium too high and the empty ones too low, which can close a gap, and then makes its magnetic order and spin polarisation unreliable."]}}